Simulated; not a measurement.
{"formula": "VNiIrGa", "space_group": "I-4m2", "property": "orbital make-up of the electronic states", "method": {"name": "r²SCAN, with Löwdin's projections of the states", "program": "our DFT code", "known_error": "In our tests on 61 crystals, our DFT code and VASP agreed within 0.05 eV on a centre and 1 point on a share nine times in ten, but another choice of orbitals often changes a share by 10 to 60% of itself, and typically moves a centre by 0.1 eV, or by 0.3 for an early metal's d and 0.7 for a metal's p."}, "notes": ["Our DFT code projects the states on free atoms' orbitals, made orthogonal by Löwdin's method, and our own script averages over energy, so counts and shares are approximate.", "A shell's centre is the mean energy of the middle 80% of its filled states, over all its element's atoms, and its marks are the means around their 10% and 90% points. Its count includes its share of the bonds, so a formally empty shell has one too.", "Energies are from the Fermi level, and states are counted down to −12 eV, or −17 for V 3d, Ga 4s and Ga 4p. A shell may have gaps between its marks, so its centre is a mean and needn't be a level. Weight in a distant band can pull a mark far out, and the centre too.", "Densities of states are of both spins, and are converged to about 5%, except beside narrow peaks and in dips. Those at the Fermi level are averaged over about 0.1 eV, so beside a steep edge they take in its tail.", "The rest of the states lies in shells that aren't named, such as most elements' outer s, or in no orbital, as between the atoms. Most metals' empty p shells aren't projected on, so their neighbours' counts and shares take in part of that weight.", "These states are calculated without spin–orbit coupling, which would split Ir 5d.", "The remaining notes are on the crystal's structure and ground state.", "r²SCAN can give a metal moments that are too large, or that the real one lacks, and can choose the wrong order."], "structure": {"cell": {"a": 3.834, "c": 7.029}, "sites": [["V", "2a", 0, 0, 0], ["Ni", "2c", 0, 0.5, 0.25], ["Ir", "2d", 0, 0.5, 0.75], ["Ga", "2b", 0, 0, 0.5]], "relaxed_in": "r²SCAN", "starting_structure": "a calculated one from the Alexandria database"}, "values": {"filled_shells": {"V 3d": {"electrons_per_atom": 3.9, "centre_eV": -2.51, "lower_mark_eV": -5.4, "upper_mark_eV": -0.5}, "Ni 3d": {"electrons_per_atom": 8.8, "centre_eV": -2.36, "lower_mark_eV": -4.2, "upper_mark_eV": -1.2}, "Ir 5d": {"electrons_per_atom": 8.0, "centre_eV": -3.76, "lower_mark_eV": -5.7, "upper_mark_eV": -1.6}, "Ga 4s": {"electrons_per_atom": 1.2, "centre_eV": -8.14, "lower_mark_eV": -10.0, "upper_mark_eV": -3.2}, "Ga 4p": {"electrons_per_atom": 2.6, "centre_eV": -4.39, "lower_mark_eV": -7.1, "upper_mark_eV": -1.2}}, "states_at_the_fermi_level_per_eV_per_atom": 0.29, "mean_states_per_eV_per_atom_in_ranges_from_the_fermi_level": {"−1.5 to 0 eV": 0.61, "−0.3 to 0 eV": 0.35, "0 to 0.3 eV": 0.34, "0 to 1.5 eV": 0.97}, "shares_at_the_fermi_level_percent": {"V 3d": 47, "Ni 3d": 21, "Ir 5d": 17, "Ga 4p": 8, "Ga 4s": 1, "the rest": 6}, "states_at_the_fermi_level_per_eV_per_atom_of_its_element": {"V 3d": 0.54, "Ni 3d": 0.24, "Ir 5d": 0.2, "Ga 4s": 0.009, "Ga 4p": 0.092}}, "ground_state": {"method": "r²SCAN", "program": "our DFT code", "energy_above_hull_meV_per_atom": 28, "magnetic_order": "ferromagnetic"}, "notes_on_the_results": {"notes": ["Within 1.5 eV of the Fermi level the density of states, per eV and atom and averaged over about 0.1 eV, is highest (1.55) at +0.50 eV. Within 1.5 eV of the Fermi level it is lowest (0.27) at +0.05 eV."]}, "run_times": {"this_property": ["Our DFT code, r²SCAN single point with density of states (4 atoms, 11×11×11 k-mesh, 20×20×20 k-mesh for the density of states, spin-polarised): 38 s on 16 vCPUs (AMD EPYC)."]}}